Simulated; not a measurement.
{"formula": "Rb2CdZn2O4", "space_group": "C2/m", "property": "relaxed structure and formation energy", "method": {"name": "r²SCAN", "program": "dft", "known_error": "On oxides and halides in our tests, it missed measured formation enthalpies by 0.07 eV per atom and volumes by 1% on average. Its competing phases and elements may have used any of our builds. Put on one zero, their energies agreed within 0.13 meV per atom in nine of ten, but about one magnetic run in fifty ended in another state."}, "notes": ["A learned potential took the relaxation's first steps, and DFT finished it. No distortion of lower symmetry was looked for, except any that an order of spins or orbitals brings, so the crystal may be unstable against one.", "The hull is built from a list of measured and predicted phases of these elements, in the same method. Most of those were relaxed by a learned potential and then loosely by DFT, which in a few left the potential's cell as it was.", "A label such as O1 counts that element's sites, in the structure's order.", "The formation energy is relative to bcc Rb, hcp Cd, hcp Zn and O₂ molecules.", "Our list of phases has no other structure of this formula, so none was compared.", "The gap of an oxide of Zn, Cd, In or tetravalent Sn in r²SCAN is often half the real one."], "values": {"formation_energy_eV_per_atom": -1.445, "energy_above_hull_meV_per_atom": 13, "cohesive_energy_eV_per_atom": 3.32, "band_gap_eV": 1.68, "gap_is_direct": false, "least_direct_gap_eV": 1.7, "density_g_per_cm3": 5.49, "volume_Å3_per_atom": 16.05, "magnetic_order": "none", "dimensions_of_bonding": 3, "is_polar": false, "nearest_neighbours_Å": {"Zn–O": 1.94, "Cd–O": 2.28, "Rb–O": 2.96}, "neighbours": {"Rb": "7 O at 2.96 to 3.09 Å", "Cd": "6 O (4 at 2.28 and 2 at 2.85 Å) and 4 Zn at 2.93 Å [CdO₆ octahedron, uneven bonds, angles 80 to 100°]", "Zn": "4 O (1 at 1.94, 2 at 1.99 and 1 at 2.10 Å), 2 Zn at 2.73 Å and 2 Cd at 2.93 Å", "O1": "3 Zn (2 at 1.99 and 1 at 2.10 Å), 1 Cd at 2.85 Å and 3 Rb (1 at 2.99 and 2 at 3.02 Å)", "O2": "1 Zn at 1.94 Å, 2 Cd at 2.28 Å and 4 Rb (2 at 2.96 and 2 at 3.09 Å)"}, "shortest_distances_of_other_pairs_Å": {"Rb–Cd": 3.33, "Rb–Zn": 3.35, "Rb–Rb": 3.39, "Cd–Cd": 3.39}, "lowest_mixture_of_other_formulas": [{"formula": "Rb2Zn3O4", "space_group": "C2/c", "share_of_atoms": 0.667, "formation_energy_eV_per_atom": -1.559, "structure_is_from": "the Materials Project"}, {"formula": "Rb2Cd2O3", "space_group": "P2_1/c", "share_of_atoms": 0.259, "formation_energy_eV_per_atom": -1.256, "structure_is_from": "the Materials Project"}, {"formula": "CdO", "space_group": "Fm-3m", "share_of_atoms": 0.074, "formation_energy_eV_per_atom": -1.257, "structure_is_from": "the Materials Project"}], "energy_above_that_mixture_meV_per_atom": 13}, "structure": {"cell": {"a": 13.864, "b": 3.394, "c": 6.435, "beta": 107.38}, "sites": [["Rb", "4i", 0.1257, 0, 0.5286], ["Cd", "2a", 0, 0, 0], ["Zn", "4i", 0.3276, 0, 1.0019], ["O", "4i", 0.2152, 0, 0.1601], ["O", "4i", 0.464, 0, 0.2006]], "relaxed_in": "r²SCAN", "before_relaxation": {"source": "a calculated one from the Alexandria database", "space_group": "C2/m", "cell": {"a": 14.268, "b": 3.438, "c": 6.51, "beta": 106.75}, "sites": [["Rb", "4i", 0.1262, 0, 0.5318], ["Cd", "2a", 0, 0, 0], ["Zn", "4i", 0.3264, 0, 0.9971], ["O", "4i", 0.2174, 0, 0.1655], ["O", "4i", 0.4604, 0, 0.1963]]}}, "notes_on_the_results": {"notes": ["Through its 6 O, Cd shares edges with 2 Cd and 4 Zn, and corners with 2 Zn. Through its 4 O, Zn shares edges with 2 Cd and 2 Zn, and corners with 1 Cd and 2 Zn (Zn–O–Zn 117°). That count leaves out Rb.", "No moments survive from a start with parallel spins.", "The band gap is indirect, from the zone-boundary point k = (1, 0, −0.5) to Γ. The least direct gap lies at Γ. Here k is in the reciprocal axes of the conventional cell."]}, "run_times": {"relaxation_and_ground_state": ["The learned potential PET-MAD, first guess at the structure, which DFT may not use (9 atoms): 11 s on 4 vCPUs (Intel Xeon).", "r²SCAN single point, 2 runs (9 atoms): 14 s (80 k-points, spin-polarised) and 21 s (288 k-points) on 4 vCPUs (Intel Xeon).", "r²SCAN relaxation (9 atoms, 80 k-points, 5 steps): 12 s on 4 vCPUs (Intel Xeon).", "r²SCAN single point with band energies, 2 runs (9 atoms, 80 k-points): 11 s (bands at 21 k-points) and 18 s (bands at 146 k-points) on 4 vCPUs (Intel Xeon).", "Together these used 5.8 vCPU-minutes."]}}